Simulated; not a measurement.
{"formula": "Sr3MgTa2O9", "space_group": "P-3m1", "property": "quasiparticle band gap", "method": {"name": "G₀W₀ from r²SCAN, without phonons or spin–orbit coupling, but for the values that name the coupling", "program": "dft", "known_error": "In our tests on 47 oxides of early transition metals, G₀W₀ from r²SCAN was nearly always too wide: by 0.3 eV on average against ten band gaps, and by 1.2 against 37 edges of absorption. With Ti, V or Cr that is probably partly because our basis is incomplete."}, "notes": ["For the gap with spin–orbit coupling, each band edge is moved as the coupling moves it in r²SCAN.", "Excitons absorb light below this gap: by some tens of meV in a covalent semiconductor, by up to several tenths of an eV in an oxide, and by 1 to 4 eV where molecular ions or separate groups, such as NO₂⁻ or VO₄³⁻, hold them.", "The DFT code gives the quasiparticle levels, and our own scripts extrapolate them in plane waves and k-points and interpolate them onto a denser mesh of k-points.", "Coordinates of k are in the reciprocal axes of the conventional cell.", "The remaining notes are on the crystal's structure and ground state.", "A real form can lie above another if it is made at high pressure or temperature. DFT can also misrank two forms, as r²SCAN puts rutile above anatase, and hcp Co above bcc."], "structure": {"cell": {"a": 5.656, "c": 6.954}, "sites": [["Sr", "1a", 0, 0, 0], ["Sr", "2d", "1/3", "2/3", 0.3376], ["Mg", "1b", 0, 0, 0.5], ["Ta", "2d", "1/3", "2/3", 0.8209], ["O", "3e", 0.5, 0, 0], ["O", "6i", 0.1692, 0.8308, 0.672]], "relaxed_in": "r²SCAN", "starting_structure": "a calculated one from the Materials Project"}, "values": {"band_gap_eV": 5.6, "gap_type": "indirect", "valence_top_at": "A", "conduction_bottom_at": "Γ", "least_direct_gap_eV": 5.84, "least_direct_gap_at": "near k = (0, 0, 0.19)", "numerical_error_eV": 0.09, "quasiparticle_weight_at_valence_top": 0.77, "quasiparticle_weight_at_conduction_bottom": 0.82, "gap_between_the_same_states_in_r²SCAN_eV": 3.87, "gap_between_the_same_states_with_bare_exchange_eV": 13.8, "band_gap_with_spin_orbit_eV": 5.51, "least_direct_gap_with_spin_orbit_eV": 5.76}, "ground_state": {"method": "r²SCAN", "program": "dft", "energy_above_hull_meV_per_atom": 10, "band_gap_eV": 3.87, "band_gap_with_spin_orbit_eV": 3.79, "magnetic_order": "none"}, "notes_on_the_results": {"notes": ["On 36 k-points, with the screening and the empty bands cut off at 100 eV, G₀W₀'s gap is an unconverged 5.20 eV. Extrapolating the mesh, from 18 and 36 points, changes that by 0.00 eV. Extrapolating the basis, by runs with harder PAW files and cutoffs of up to 260 eV on a coarser mesh, and by a remainder that is fitted to higher cutoffs in small cells, changes it by +0.39 eV. The numerical error is about ±0.09 eV, mostly from the basis.", "The remaining notes are on the crystal's structure and ground state.", "The crystal lies 10 meV per atom above another structure of this formula, one from our own calculations in space group P-3c1."]}, "run_times": {"this_property": ["G₀W₀@r²SCAN quasiparticle energies with their ground state, 5 runs (15 atoms): from 14 s (2×2×2 k-mesh, 497 bands, 100 eV screening cutoff) to 54 s (2×2×2 k-mesh, 1,001 bands, 165 eV screening cutoff) on 4 vCPUs (Intel Xeon), summing to 2.7 min.", "G₀W₀@r²SCAN quasiparticle energies with their ground state (15 atoms, 2×2×2 k-mesh, 1,908 bands, 260 eV screening cutoff): 53 s on 16 vCPUs (Intel Xeon).", "r²SCAN single point with band energies, 2 runs (15 atoms, 4×4×4 k-mesh): 7 s (bands at 1 k-point) and 10 s (bands at 8 k-points) on 4 vCPUs (Intel Xeon).", "r²SCAN+SOC single point with band energies (15 atoms, 4×4×4 k-mesh, with a search for the band edges over many further k-points): 33 s on 16 vCPUs (Intel Xeon).", "Together these used 35 vCPU-minutes."]}}